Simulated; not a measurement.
{"formula": "Nb3Mn8Ru", "space_group": "P3m1", "property": "electric field gradients and quadrupole couplings", "method": {"name": "r²SCAN", "program": "dft", "known_error": "In our tests on 74 crystals, none a known magnet or with a U, 83 quadrupole couplings lay typically 10% from the measured ones, but small ones can be far off, and in four salts with nearly degenerate d orbitals Fe's Mössbauer splittings were mostly 1.6 to 3 times too large."}, "notes": ["The gradients are for atoms at rest. Vzz is the tensor's principal value of largest size. A coupling is the size of eQVzz/h, for the isotope's tabulated quadrupole moment Q (Stone, IAEA, INDC(NDS)-0833, 2021). A site's number counts its element's sites in the structure's order.", "The remaining notes are on the crystal's structure and ground state.", "r²SCAN can give a metal moments that are too large, or that the real one lacks, and can choose the wrong order.", "r²SCAN's large moments on Mn made several metals' volumes over 5% too large in our tests."], "caution": "Some of these results are doubtful; see the notes after them.", "values": {"sites": {"Nb1": {"Vzz_1e21_V_per_m2": -4.1, "asymmetry": 0.91, "Vzz_axis": "towards a neighbouring Nb", "isotope": "93Nb", "quadrupole_coupling_size_MHz": 31.7, "highest_NQR_line_MHz": 4.91}, "Nb2": {"Vzz_1e21_V_per_m2": 3.77, "asymmetry": 0.76, "Vzz_axis": "at right angles to c", "isotope": "93Nb", "quadrupole_coupling_size_MHz": 29.2, "highest_NQR_line_MHz": 4.62}, "Nb3": {"Vzz_1e21_V_per_m2": 3.82, "asymmetry": 0.92, "Vzz_axis": "at right angles to c", "isotope": "93Nb", "quadrupole_coupling_size_MHz": 29.5, "highest_NQR_line_MHz": 4.57}, "Mn1": {"Vzz_1e21_V_per_m2": -3.36, "asymmetry": 0.39, "isotope": "55Mn", "quadrupole_coupling_size_MHz": 26.8, "highest_NQR_line_MHz": 7.81}, "Mn2": {"Vzz_1e21_V_per_m2": -2.89, "asymmetry": 0.71, "isotope": "55Mn", "quadrupole_coupling_size_MHz": 23.1, "highest_NQR_line_MHz": 6.41}, "Mn3": {"Vzz_1e21_V_per_m2": 1.2, "asymmetry": 0.93, "isotope": "55Mn", "quadrupole_coupling_size_MHz": 9.6, "highest_NQR_line_MHz": 2.57}, "Mn4": {"Vzz_1e21_V_per_m2": 1.77, "asymmetry": 0.63, "isotope": "55Mn", "quadrupole_coupling_size_MHz": 14.1, "highest_NQR_line_MHz": 3.96}, "Ru": {"Vzz_1e21_V_per_m2": 2.45, "asymmetry": 0.21, "isotope": "101Ru", "quadrupole_coupling_size_MHz": 27.2, "highest_NQR_line_MHz": 8.09}}}, "structure": {"cell": {"a": 4.994, "c": 7.948}, "sites": [["Nb", "1a", 0, 0, 0], ["Nb", "1a", 0, 0, 0.3614], ["Nb", "1b", "1/3", "2/3", 0.513], ["Mn", "1c", "2/3", "1/3", 0.4348], ["Mn", "1c", "2/3", "1/3", 0.9349], ["Mn", "3d", 0.4939, 0.5061, 0.1831], ["Mn", "3d", 0.8392, 0.1608, 0.688], ["Ru", "1b", "1/3", "2/3", 0.8686]], "relaxed_in": "r²SCAN", "starting_structure": "a calculated one from the Open Quantum Materials Database"}, "ground_state": {"method": "r²SCAN", "program": "dft", "energy_above_hull_meV_per_atom": 49, "magnetic_order": "antiferromagnetic"}, "notes_on_the_results": {"notes": ["By Löwdin's projections, Nb1's d orbitals hold 4.49 electrons, and dxy + dx²−y² − (dxz + dyz)/2 − dz² is −0.22, with z along the axis of Vzz; Nb2's d orbitals hold 4.49 electrons, and dxy + dx²−y² − (dxz + dyz)/2 − dz² is +0.08, with z along the axis of Vzz; Nb3's d orbitals hold 4.49 electrons, and dxy + dx²−y² − (dxz + dyz)/2 − dz² is +0.06, with z along the axis of Vzz. These counts move charge from anions to cations, so they compare only between sites with like neighbours, and to about 0.03 electron. A positive imbalance makes Vzz more positive, but uneven p orbitals, which aren't counted, often outweigh it.", "At Mn1, Mn2, Mn3, Mn4 and Ru, a coarser mesh of k-points may change the gradient by up to a quarter, or by 0.04 × 10²¹ V/m² where it is small.", "The gradients are those of the magnetic state, whose order, uneven filling of the orbitals or slight distortion can give a site a gradient or an asymmetry that the structure's symmetry forbids. Where it makes a site's atoms differ, the largest is given. Vzz runs from −1.15 to +1.20 at Mn3 and from +1.15 to +1.77 at Mn4. An NQR line leaves out the hyperfine field of that order, which would split it.", "Where the asymmetry is near 1, Vzz's sign and axis say little.", "The remaining notes are on the crystal's structure and ground state.", "A non-collinear magnetic order, of which none was calculated, is likely to be lower.", "In its magnetic order, a distortion strains the crystal by up to 1.1% and shifts atoms by up to 0.08 Å, which is averaged out in the structure that is given."]}, "run_times": {"this_property": ["r²SCAN single point with electric field gradients, 2 runs (24 atoms, spin-polarised): 4.9 min (280 k-points) and 25 min (540 k-points) on 16 vCPUs (AMD EPYC).", "r²SCAN single point (24 atoms, 280 k-points, spin-polarised): 5.7 min on 16 vCPUs (AMD EPYC).", "Together these used 9.4 vCPU-hours."]}}